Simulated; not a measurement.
{"formula": "NbW5", "space_group": "Cmmm", "property": "phonon-limited electrical resistivity", "method": {"name": "Harmonic phonons and their coupling to the electrons by linear response in PBEsol, with spin–orbit coupling, and then the Boltzmann equation, whose result our own script scales to the converged plasma energy", "program": "dft", "known_error": "In our tests on 16 heavy metals it gave 0.6 to 1.3 times the measured resistivities, and typically 0.85 times."}, "notes": ["Its metals are perfectly ordered here, and a real alloy of them may not be. The resistivity is the ordered model's. Scattering by disorder is left out, and can far outweigh the phonons', so the disordered alloy's may be many times higher.", "The mesh of phonons stands for a supercell 13 Å wide. The electrons' smearing of 0.4 eV, with which the phonons were calculated, can hide a weak charge-density wave. For the sums over the Fermi surface, the phonons and their coupling were interpolated onto a much denser mesh.", "The resistivity that is given without an axis is the inverse of the conductivity's mean over directions, the mean free path is a mean too, and the plasma energy a root mean square.", "In our tests on 19 superconductors, which were without spin–orbit coupling, λ in PBEsol missed the value inferred from experiment by a factor of 1.4 on average.", "It's in PBEsol since we don't run r²SCAN's linear response with spin–orbit coupling."], "caution": "Some of these results are doubtful; see the notes after them.", "values": {"resistivity_300K_microohm_cm": 5.0, "resistivity_by_axis_300K_microohm_cm": {"a": 4.8, "b": 5.3, "c": 5.0}, "resistivity_rise_300K_percent_per_K": 0.37, "resistivity_77K_microohm_cm": 0.63, "resistivity_of_8nm_wire_along_best_of_three_axes_300K_microohm_cm": 16, "current_weighted_mean_free_path_300K_nm": 22, "drude_lifetime_300K_fs": 22, "electronic_thermal_conductivity_by_wiedemann_franz_300K_W_per_m_K": 150, "plasma_energy_eV": 6.7, "plasma_energy_by_axis_eV": {"a": 6.8, "b": 6.6, "c": 6.7}, "root_mean_square_fermi_speed_1e6_m_per_s": 0.83, "states_of_both_spins_at_fermi_level_per_eV_per_atom": 0.39, "electron_phonon_coupling_lambda": 0.21, "transport_electron_phonon_coupling": 0.2, "phonon_energy_below_which_half_of_the_transport_coupling_lies_meV": 21, "phonon_energy_below_which_half_of_the_resistivity_at_77K_lies_meV": 20}, "structure": {"cell": {"a": 4.507, "b": 9.567, "c": 4.507}, "sites": [["Nb", "2a", 0, 0, 0], ["W", "2c", 0.5, 0, 0.5], ["W", "4i", 0, 0.3316, 0], ["W", "4j", 0, 0.1678, 0.5]], "relaxed_in": "r²SCAN", "starting_structure": "a calculated one from the Alexandria database"}, "ground_state": {"method": "r²SCAN", "program": "dft", "energy_above_hull_meV_per_atom": 0, "magnetic_order": "none"}, "notes_on_the_results": {"notes": ["The values aren't for the structure given, but for the one to which it relaxes again in PBEsol without spin–orbit coupling, where its volume is 1.7% smaller.", "In μΩ cm, the resistivity is 1207 times the transport coupling, λ_tr, over the square of the plasma energy in eV, times 0.94 for how fully 300 K excites the phonons, and times 0.96 for the rest: the current favours the states that scatter least, and the bands change within kT of the Fermi level. The rise with temperature and the value at 77 K are by Ziman's formula, which at 77 K lay 10 to 80% above the full Boltzmann equation in our tests.", "The wire is a square one along a, the best of three directions at right angles, whose walls scatter every electron diffusely. Wires in other directions may differ: in our two tests on cubic metals, they gave up to 7% more in NiAl, and about twice as much in ReO₃.", "The mean free path isn't scaled to the converged plasma energy, and its convergence with the mesh for the Fermi surface wasn't checked. With an eighth of the points on the mesh for the Fermi surface, the resistivity comes out within 1%, and the wire's differs by under 1%. The full mesh's density of states is within 3% of the converged one. The phonons' own mesh wasn't refined. The phonons were calculated directly at none of the wavevectors that would double the primitive cell, so an instability there could be missed."]}, "run_times": {"this_property": ["PBEsol single point, 2 runs (6 atoms): 5 s (96 k-points) and 12 s (972 k-points) on 4 vCPUs (Intel Xeon).", "PBEsol relaxation (6 atoms, 420 k-points, 6 steps): 10 s on 4 vCPUs (Intel Xeon).", "PBEsol+SOC DFPT electron–phonon coupling with its ground state, Boltzmann resistivity and Eliashberg equations (6 atoms, 6×6×6 k-mesh, 3×3×3 q-mesh, 18×18×18 fine k- and q-mesh): 32 min on 60 vCPUs (Intel Xeon).", "Together these used 32 vCPU-hours."]}}